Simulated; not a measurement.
{"formula": "CaTi2Bi2O", "space_group": "P4/mmm", "property": "Bader charges", "method": {"name": "r²SCAN, with Bader's analysis of the density", "program": "our DFT code", "known_error": "In our tests on over 100 crystals, our DFT code's and VASP's mean charges of an element differed by 0.01 e in the median, and by about 0.3 e at most, in perchlorates, where our DFT code's match a calculation with all the electrons."}, "notes": ["A Bader charge is not an oxidation state: in a salt it's usually smaller, and in an alloy it also counts how the atoms share the space.", "Our own script averages the atoms' charges, and gives any maximum of the density on a bond between two like atoms of a non-metal or metalloid to those atoms.", "Electrons between the atoms, as in an electride, count as an atom's unless the density has a maximum there.", "The values leave out spin–orbit coupling.", "The remaining notes are on the crystal's structure and ground state.", "r²SCAN can give a metal moments that are too large, or that the real one lacks, and can choose the wrong order."], "caution": "The crystal's structure or ground state is in some doubt; see the notes after the results.", "structure": {"cell": {"a": 4.056, "c": 8.138}, "sites": [["Ca", "1a", 0, 0, 0], ["Ti", "2e", 0, 0.5, 0.5], ["Bi", "2h", 0.5, 0.5, 0.233], ["O", "1b", 0, 0, 0.5]], "relaxed_in": "r²SCAN", "starting_structure": "a calculated one, made by putting other elements into a structure from the Materials Project or the Crystallography Open Database and relaxing it with the learned potential PET-OMat"}, "values": {"mean_charges_e": {"Ca": 1.43, "Ti": 1.35, "Bi": -1.36, "O": -1.41}, "mean_basin_volumes_Å3": {"Ca": 16.2, "Ti": 11.3, "Bi": 41.1, "O": 12.8}}, "ground_state": {"method": "r²SCAN", "program": "our DFT code", "energy_above_hull_meV_per_atom": 54, "magnetic_order": "antiferromagnetic"}, "notes_on_the_results": {"notes": ["The remaining notes are on the crystal's structure and ground state.", "In its magnetic order, a distortion strains the crystal by up to 1.1% and shifts atoms by up to 0.05 Å, which is averaged out in the structure that is given."]}, "run_times": {"this_property": ["Our DFT code, r²SCAN single point with Bader charges (12 atoms, 400 k-points, spin-polarised): 79 s on 16 vCPUs (AMD EPYC)."]}}